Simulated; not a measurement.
{"formula": "SmSeCl", "space_group": "Pmmn", "property": "band gap", "method": {"name": "HSE06, without phonons or spin–orbit coupling", "program": "our DFT code", "known_error": "In our tests on six semiconductors with 4f electrons in the core, HSE06's gap was narrower than the measured one, mostly an edge of absorption, by 0.35 eV on average and by up to 0.6."}, "notes": ["Real 4f levels can lie within the gap, and absorb light below it.", "Coordinates of k are in the reciprocal axes of the conventional cell.", "The remaining notes are on the crystal's structure and ground state.", "Sm is calculated as trivalent, with its 4f electrons held in the core, so their moment and levels are left out. Its PAW file is pslibrary's, regenerated with an added f projector that was set by agreement with VASP.", "Sm's empty 4f level may really lie below the conduction band, and narrow the gap."], "caution": "The crystal's structure or ground state is in some doubt; see the notes after the results.", "structure": {"origin_choice": 2, "cell": {"a": 4.168, "b": 5.685, "c": 7.563}, "sites": [["Sm", "2a", 0.25, 0.25, 0.1651], ["Se", "2b", 0.25, 0.75, 0.1063], ["Cl", "2b", 0.25, 0.75, 0.6025]], "relaxed_in": "r²SCAN+rVV10", "starting_structure": "a calculated one from the Alexandria database"}, "values": {"band_gap_eV": 3.2, "gap_type": "indirect, but nearly direct", "valence_top_at": "zone-boundary point k = (0, 0, 0.5)", "conduction_bottom_at": "Γ", "least_direct_gap_eV": 3.22, "least_direct_gap_at": "Γ"}, "ground_state": {"method": "r²SCAN+rVV10", "program": "our DFT code", "energy_above_hull_meV_per_atom": 69, "band_gap_eV": 2.67, "magnetic_order_without_4f_moments": "none"}, "notes_on_the_results": {"notes": ["The remaining notes are on the crystal's structure and ground state.", "Another structure of this formula, one built by analogy with a form of LaSeCl, in space group Pnma, lies 59 meV per atom below the crystal."]}, "run_times": {"this_property": ["Our DFT code, HSE06 single point with band energies (6 atoms, 64 k-points, bands at 2 k-points): 88 s on 16 vCPUs (Intel Xeon)."]}}